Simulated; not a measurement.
{"fragment": "Cp", "formula": "C5H5", "abbreviations": {"Cp": "cyclopentadienyl, C5H5"}, "face": "NiSi(010)", "about": "Part of a network of reactions for the thermal atomic layer deposition of NiSi on itself. The slab was cut from the crystal at rev-vdW-DF2's lattice (a = 5.156, b = 3.364, c = 5.600 Å), and is 6.7 Å thick, with its lowest 40% of atoms held and Ni and Si outermost. In rev-vdW-DF2 its surface energy is 16% above that of the lowest face that was tried, (111), at chemical potentials midway between those of the film's equilibria with its two neighbouring solids. In rev-vdW-DF2's tests of this slab with Cl, CO and an adatom, a finer k-mesh than the energies' moved an energy of adsorption by up to 0.01 eV (0.9%), a wider cell (where the site was the same) by 0.05 eV (3.9%), and more held layers by 0.03 eV (2.3%), where the percentages are of those energies' mean size. Large adsorbates in the wide cell also shift the top atoms sideways, by up to 0.5 Å, which those tests don't cover. ", "method": "Plane-wave PAW DFT. rev-vdW-DF2 made the structures and vibrations, from starts that learned potentials proposed, and r²SCAN+rVV10, optB88-vdW and RPBE are single points on those structures. optB88-vdW is close kin to rev-vdW-DF2, so their agreement shows little, and RPBE has no dispersion, so it binds large fragments too weakly. A star marks what is adsorbed. Each fragment is alone in its cell on a clean face, where a film that grows is crowded and rough. Energies are electronic, with no zero-point energy unless they say so. The slab is Ni40Si40, with its lowest 32 atoms held, in a cell of 1.16 nm² by 22.5 Å, with a dipole correction. Its k-mesh is 2×2 shifted for structures and 3×3 shifted for energies, which are extrapolated from a Gaussian smearing of 0.2 eV. Each energy had a search for lower electronic states. rev-vdW-DF2's also tested for a magnet, and the other methods have spin only where it found one. Free molecules and solids were relaxed in rev-vdW-DF2 too, in cells and meshes of their own, and each method has one cutoff for them and the slab. Atoms count as bonded within 1.22 times the sum of their covalent radii plus 0.1 Å, and hollows of different stacking aren't told apart. Wavenumbers are with the slab held still, so by the reduced mass the stretch of a bond to one of its atoms is too low, by up to about half where that atom is much the lighter.", "search": "The learned potential PET-MAD relaxed 112 starts, which were made by docking it at random sites. It then tried 96 changes to the lowest. Another learned potential relaxed 144 more starts. DFT relaxed 4 of the proposed structures.", "known_errors": ["Against 9 binding energies of H, O and small molecules on Ru, Rh and Ir, derived from measurements, the mean absolute error was 0.33 eV (29% of the mean size) in rev-vdW-DF2, 0.49 (43%) in r²SCAN+rVV10, 0.33 (29%) in optB88-vdW and 0.29 (25%) in RPBE. In rev-vdW-DF2, all of them were too strong. RPBE's error is mostly that of NH₃ and two alkanes, which it binds too weakly or not at all. In rev-vdW-DF2, 7 differences between them of over 0.2 eV (0.61 on average) were 25% off, and 100% had the right sign. So rev-vdW-DF2 missed our pass mark (0.2 eV and 25%, with differences under 50% off and 85% right in sign). Trends between faces are barely tested. No measured case had a halogen, a precursor or a large ligand, or was on Mo or a compound.", "A random 75 early fragments were searched again, about three times as hard and from another seed. In rev-vdW-DF2 that found a state over 0.1 eV lower (3% of a mean formation energy) in 6 of them, by at most 0.8 eV. The larger ones among them had had about 50 to 65 starts on PET-MAD, where later ones have 112."], "formation_energy_eV": {"reaction": "5 CH4(g) → (Cp)* + 7.5 H2(g)", "rev-vdW-DF2": 4.19, "r²SCAN+rVV10": 4.59, "optB88-vdW": 4.25, "RPBE": 5.84, "range": "1.65 eV, 35% of their mean size (0.40 eV without RPBE)", "signs": "agree"}, "in_rev-vdW-DF2": {"bonded": "C to 1 Si (×3); C to 1 Ni (×2)", "bonds_to_the_slab_Å": {"C1–Si(s)": [1.96], "C3–Ni(s)": [2.12], "C5–Ni(s)": [2.22], "C7–Si(s)": [2.02], "C9–Si(s)": [1.91]}, "own_bonds_Å": {"C1–C3": 1.51, "C3–C5": 1.39, "C5–C7": 1.5, "C1–C9": 1.56, "C7–C9": 1.57}, "bader_charge_e": -1.73, "bader_charges_e": {"C1": -0.56, "C3": -0.13, "C5": -0.1, "C7": -0.51, "C9": -0.61}, "work_function_eV": {"clean": 5.01, "with_it": 4.35}, "d_band_centre_of_the_bonded_atoms_when_clean_eV": -1.77, "largest_move_of_a_slab_atom_Å": 0.47, "poses_and_their_eV_above_it_on_the_structures_mesh": [["C to 1 Si (×3); C to 1 Ni (×2)", 0.0], ["C to 1 Ni (×3); C to 1 Si (×2)", 0.3], ["C to 1 Ni; C to 1 Si (×2)", 0.44], ["C to 1 Ni (×2); C to 1 Si (×2)", 0.44]], "structure_Å": "C1 0.00 0.00 1.80; H2 -0.44 -0.66 2.56; C3 1.41 0.45 2.11; H4 2.14 -0.20 2.59; C5 1.55 1.83 1.99; H6 2.42 2.37 2.37; C7 0.25 2.53 1.72; H8 -0.01 3.19 2.56; C9 -0.78 1.34 1.62; H10 -1.52 1.43 2.43; Si(s) 0.48 -0.84 0.09; Ni(s) 2.26 0.75 0.18; Si(s) 0.57 3.76 0.15; Si(s) -1.73 1.53 -0.02"}, "run_times": ["a search for a fragment's poses with the learned potential PET-MAD (90 atoms): 643 s on 16 vCPUs (AMD EPYC).", "relaxations with a learned potential, and not DFT (90 atoms): 19 s on one shared H100.", "rev-vdW-DF2 relaxation of a slab, 5 runs (80 to 90 atoms): 40 to 244 s each on 16 vCPUs (AMD EPYC, Intel Xeon).", "rev-vdW-DF2 single point on a slab, with a search for lower electronic states, 3 runs (80 to 90 atoms): 25 to 368 s each on 16 vCPUs (AMD EPYC, Intel Xeon).", "r²SCAN+rVV10 single point on a slab, with a search for lower electronic states, 2 runs (80 to 90 atoms): 243 to 353 s each on 16 vCPUs (Intel Xeon).", "optB88-vdW single point on a slab, with a search for lower electronic states, 2 runs (80 to 90 atoms): 48 to 62 s each on 16 vCPUs (AMD EPYC, Intel Xeon).", "RPBE single point on a slab, with a search for lower electronic states, 2 runs (80 to 90 atoms): 28 to 83 s each on 16 vCPUs (AMD EPYC, Intel Xeon).", "rev-vdW-DF2 force constants of an adsorbate by finite differences in the DFT code, 2 runs (90 atoms): 416 to 1,073 s each on 16 vCPUs (AMD EPYC, Intel Xeon)."]}